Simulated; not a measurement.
{"formula": "AgBi3O6", "space_group": "P2_1/c", "property": "Bader charges", "method": {"name": "r²SCAN, with Bader's analysis of the density", "program": "our DFT code", "known_error": "In our tests on over 100 crystals, our DFT code's and VASP's mean charges of an element differed by 0.01 e in the median, and by about 0.3 e at most, in perchlorates, where our DFT code's match a calculation with all the electrons."}, "notes": ["Sites are numbered by element in the order of the structure's list, and are given only where an element's atoms differ by 0.05 e or more.", "A Bader charge is not an oxidation state: in a salt it's usually smaller, and in an alloy it also counts how the atoms share the space.", "Our own script averages the atoms' charges, and gives any maximum of the density on a bond between two like atoms of a non-metal or metalloid to those atoms.", "The values leave out spin–orbit coupling.", "The remaining notes are on the crystal's structure and ground state.", "r²SCAN puts Cu's and Ag's filled d levels too high, so such a compound's gap is typically 0.8 to 1.5 eV too narrow, and can close."], "values": {"mean_charges_e": {"Ag": 0.71, "Bi": 2.13, "O": -1.18}, "charges_of_unlike_sites_e": {"Bi1": 2.52, "Bi2": 1.93}, "mean_basin_volumes_Å3": {"Ag": 17.9, "Bi": 16.4, "O": 13.5}}, "structure": {"cell": {"a": 5.797, "b": 6.406, "c": 9.644, "beta": 124.09}, "sites": [["Ag", "2a", 0, 0, 0], ["Bi", "2d", 0.5, 0, 0.5], ["Bi", "4e", 0.2383, 0.0408, 0.7496], ["O", "4e", 0.1276, 0.1438, 0.4477], ["O", "4e", 0.3039, 0.7054, 0.4279], ["O", "4e", 0.4165, 0.0681, 0.259]], "relaxed_in": "r²SCAN", "starting_structure": "a calculated one from the Alexandria database"}, "ground_state": {"method": "r²SCAN", "program": "our DFT code", "energy_above_hull_meV_per_atom": 38, "magnetic_order": "none"}, "run_times": {"this_property": ["Our DFT code, r²SCAN single point with Bader charges (20 atoms, 120 k-points): 11 s on 16 vCPUs (AMD EPYC)."]}}